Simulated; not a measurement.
{"formula": "Ni9Sn2Ge", "space_group": "P4/mmm", "property": "Mössbauer parameters", "of": {"nucleus": "119Sn"}, "method": {"name": "r²SCAN", "program": "dft", "known_error": "In our tests its isomer shifts missed 27 measured ones by 0.12 mm/s on average, and its splittings were typically a quarter off, and too large for tin(II)."}, "notes": ["The parameters are for atoms at rest. Velocities are for the γ ray of 23.87 keV. The splitting has the sign of eQVzz, for the excited level's tabulated quadrupole moment Q of −132 mb (Stone, IAEA, INDC(NDS)-0833, 2021).", "The hyperfine field rests on the calculated magnetic order, leaves out its orbital and dipolar parts, and isn't given as a value. At Sb in Pd₂MnSb it was 15% too large (Phys. Rev. C 13, OSTI 7362589).", "The isomer shift is against CaSnO₃ or SnO₂, from the density at the nucleus by a straight line that is fitted to the measured shifts of 27 sites. How well it ranks similar crystals hasn't been tested.", "Spin–orbit coupling is left out, which can move the gradients at and beside Sn. In our tests it moved some heavy elements' by next to nothing, and Bi's in Bi₂Se₃ by over half.", "The gradients are those of the magnetic state, whose order, uneven filling of the orbitals or slight distortion can give a site a gradient or an asymmetry that the structure's symmetry forbids."], "caution": "The crystal's structure or ground state is in some doubt; see the notes after the results.", "values": {"sites": {"Sn": {"isomer_shift_mm_per_s": 1.42, "quadrupole_splitting_mm_per_s": -0.08, "Vzz_1e21_V_per_m2": 1.02, "asymmetry": 0, "Vzz_axis": "along c", "contact_hyperfine_field_T": null}}}, "structure": {"cell": {"a": 3.646, "c": 10.867}, "sites": [["Ni", "1a", 0, 0, 0], ["Ni", "2e", 0, 0.5, 0.5], ["Ni", "2g", 0, 0, 0.328], ["Ni", "4i", 0, 0.5, 0.1549], ["Sn", "2h", 0.5, 0.5, 0.3286], ["Ge", "1c", 0.5, 0.5, 0]], "relaxed_in": "r²SCAN", "starting_structure": "a calculated one from the Alexandria database"}, "ground_state": {"method": "r²SCAN", "program": "dft", "energy_above_hull_meV_per_atom": 9, "magnetic_order": "ferromagnetic", "kind_of_order_is_decided_in_this_method": false}, "notes_on_the_results": {"notes": ["At Sn the calculation gives a contact hyperfine field of −1.2 T, counted as positive along the crystal's net spin moment.", "By Löwdin's projections, Sn's valence shell holds 1.47 s and 3.02 p electrons, of which the p orbital along the axis of Vzz holds 1.00 electrons, and the two across it 1.01 each on average. These counts move charge from anions to cations, so they compare only between sites with like neighbours, and to about 0.03 electron. In our tests an imbalance of under 0.2 electron followed the gradient poorly. In a few test crystals an s electron was worth about +3.6 mm/s of shift, and a p electron −0.4.", "The remaining notes are on the crystal's structure and ground state.", "The magnetic order is undecided, since the lowest states are too close to rank with confidence. DFT often gives a metal weak moments that the real one lacks, so this one's may not be real."]}, "run_times": {"this_property": ["r²SCAN single point with electric field gradients, 2 runs (12 atoms, spin-polarised): 65 s (588 k-points) and 2.0 min (1,296 k-points) on 16 vCPUs (AMD EPYC).", "r²SCAN single point (12 atoms, 784 k-points, spin-polarised): 88 s on 16 vCPUs (AMD EPYC).", "Together these used 73 vCPU-minutes."]}}